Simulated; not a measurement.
{"formula": "TiMnRu2", "space_group": "P4/mmm", "property": "Bader charges", "method": {"name": "r²SCAN, with Bader's analysis of the density", "program": "our DFT code", "known_error": "In our tests on over 100 crystals, our DFT code's and VASP's mean charges of an element differed by 0.01 e in the median, and by about 0.3 e at most, in perchlorates, where our DFT code's match a calculation with all the electrons."}, "notes": ["A Bader charge is not an oxidation state: in a salt it's usually smaller, and in an alloy it also counts how the atoms share the space.", "Our own script averages the atoms' charges, and gives any maximum of the density on a bond between two like atoms of a non-metal or metalloid to those atoms.", "Electrons between the atoms, as in an electride, count as an atom's unless the density has a maximum there.", "The remaining notes are on the crystal's structure and ground state.", "r²SCAN can give a metal moments that are too large, or that the real one lacks, and can choose the wrong order."], "values": {"mean_charges_e": {"Ti": 1.45, "Mn": 0.67, "Ru": -1.06}, "mean_basin_volumes_Å3": {"Ti": 8.9, "Mn": 10.7, "Ru": 18.3}}, "structure": {"cell": {"a": 3.05, "c": 6.028}, "sites": [["Ti", "1a", 0, 0, 0], ["Mn", "1b", 0, 0, 0.5], ["Ru", "2h", 0.5, 0.5, 0.2468]], "relaxed_in": "r²SCAN", "starting_structure": "a calculated one from the Alexandria database"}, "ground_state": {"method": "r²SCAN", "program": "our DFT code", "energy_above_hull_meV_per_atom": 31, "magnetic_order": "antiferromagnetic"}, "run_times": {"this_property": ["Our DFT code, r²SCAN single point with Bader charges (16 atoms, 384 k-points, spin-polarised): 19 s on 16 vCPUs (AMD EPYC)."]}}